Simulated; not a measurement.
{"material": "amorphous SiO₂/largely crystalline HfO₂ with an oxide layer of 75% La and 25% Li", "family": "dipole layers between amorphous silica and largely crystalline hafnia", "design": {"dopant": "La", "codopant": "Li", "share": 25}, "added_cations_1e14_per_cm2": {"La": 5.44, "Li": 1.81}, "method": "Learned potentials made this structure. NEP89 quenched the two films, and PET-MAD relaxed them, and then, with every mass set to 25 u, melted the middle of the stack at 5000 K, held it at 3200 K for 4.5 ps, cooled it to 1400 K in 9 ps and then to 100 K, and relaxed it. r²SCAN at 500 eV (PAW, Γ point, dipole correction) then relaxed it for up to 12 steps, towards 0.12 eV/Å. Atoms tagged 0 stayed where the potentials put them, and those tagged 2 moved as one body. The undoped stacks' and crystalline oxides' values were calculated beforehand in the DFT code, with the same PAW files. A threshold shift is the vacuum step of a blank, which is the same stack with a layer of HfO₂, less this stack's.", "check_against_measurements": "This method missed its check: for six elements, differences between mean shifts were 0.32 V off, where 0.25 was allowed and predicting no change gives 0.44. That supports a large change's direction, and not its size. The other quantities are unchecked. No measured shift was compared for Li.", "limits": "There is no silicon channel, gate metal or fixed charge, and the layer was put at the interface by hand. The potentials have no explicit long-range electrostatics. PET-MAD's energies favour large dipoles more than r²SCAN's do, so it probably exaggerates differences between layers. The slab's free faces can set its gap. The melt's height is fixed by an assumed volume for each oxide, which the added thickness mostly repeats.", "note": "This is one small glass. Its step scatters from glass to glass by 0.6 to 1.2 V, depending on the layer, so only the mean of many is a prediction. A state's shares are as the DFT code divides it among the atoms, and another division would give other shares.", "zero_of_the_shifts": "The blank only adds HfO₂ to HfO₂, which should shift nothing, yet its vacuum step lies 0.26 ± 0.05 V from that of the stack with no layer, for an unknown cause. So the zero of these shifts is unsure by about that much, and those from the blank were mostly more negative than the measured ones.", "threshold_shift_of_all_cells_V": {"mean": -0.738, "standard_error": 0.068, "cells": 127, "mean_from_the_stack_with_no_layer": -0.471}, "r2SCAN": {"vacuum_step_hafnia_less_silica_eV": 0.483, "slab_gap_eV": 3.609, "highest_filled_state_shares": {"Si": 0.0, "O": 0.95, "Hf": 0.05, "La": 0.0, "Li": 0.0}, "lowest_empty_state_shares": {"Si": 0.28, "O": 0.67, "Hf": 0.0, "La": 0.02, "Li": 0.03}, "threshold_shift_V": -2.009, "largest_force_left_eV_per_angstrom": 0.083, "dopants": {"La": {"effective_coordination_number": 5.4, "oxygen_bond_angstrom": 2.431, "share_of_its_oxygens_on_Si": 0.41, "share_of_its_oxygens_on_Hf": 0.72}, "Li": {"effective_coordination_number": 2.4, "oxygen_bond_angstrom": 1.938, "share_of_its_oxygens_on_Si": 0.8, "share_of_its_oxygens_on_Hf": 0.2}}, "Si_O_Si_bridges": 42, "oxygens_on_one_Si": 12, "O_O_bonds": 0}, "structure_from_the_learned_potentials": {"cell_angstrom": [10.5, 10.5, 29.0], "elements": "Si Si O O Si O Si O Si Si O O O O O O Si O O Si O O Si O O O O O Si O O O O Si O O Si Si O O Si O Si Si O O Si Si O O O O O O Si O O O O O O O Si O O Si O Si Si O O Si O O O Hf Hf O Hf Hf O Hf Hf O O O O O O Hf O O O O O O O O O Hf Hf O O O Hf Hf O O O Hf O O O O Hf O Hf O O Hf Hf O Hf Hf Hf Hf O O O O O Hf O Hf O O O O O Hf O O O Hf O La La La O O O O Li La La O Li O O La O O", "tags": "101011110001111000100001101100000001100111100011101010011100011000010001112212221112122122111221222121121112122221211122121121211122221121211122111111111111111111", "positions_angstrom": [[2.362, 1.518, 13.923], [3.743, 7.962, 6.132], [10.445, 8.434, 14.632], [6.683, 7.696, 8.027], [8.944, 2.169, 11.238], [1.176, 7.756, 9.538], [8.041, 9.659, 11.01], [2.728, 5.625, 9.26], [7.82, 4.75, 7.185], [2.595, 2.684, 7.461], [5.491, 1.182, 6.298], [2.556, 3.062, 14.294], [3.061, 1.278, 12.435], [1.766, 4.065, 18.682], [6.732, 9.666, 9.98], [7.615, 5.301, 8.703], [2.109, 6.927, 8.441], [10.08, 1.79, 8.298], [6.354, 6.763, 10.464], [6.416, 6.373, 8.911], [4.412, 10.348, 8.26], [3.906, 3.559, 7.78], [4.159, 0.345, 6.724], [7.915, 9.302, 12.553], [4.544, 6.783, 12.379], [9.396, 4.462, 7.022], [5.562, 2.395, 12.089], [4.613, 0.432, 10.665], [6.806, 7.455, 6.415], [1.114, 6.364, 7.309], [6.284, 1.548, 8.795], [2.072, 2.208, 8.898], [2.573, 7.153, 5.28], [4.028, 4.717, 8.901], [5.128, 5.672, 8.248], [7.709, 3.164, 10.748], [10.426, 8.845, 9.322], [6.64, 1.864, 7.229], [7.368, 5.939, 6.16], [0.719, 1.225, 13.831], [9.866, 2.001, 14.251], [0.004, 2.278, 10.692], [0.766, 7.095, 14.114], [9.496, 8.738, 6.487], [3.752, 9.564, 5.832], [1.523, 3.654, 6.788], [4.653, 1.065, 12.154], [0.673, 1.485, 9.409], [4.91, 4.008, 10.13], [0.493, 5.216, 5.092], [10.056, 6.315, 13.309], [6.892, 3.44, 6.952], [9.048, 2.435, 12.853], [9.544, 8.254, 8.048], [1.056, 6.641, 5.717], [1.767, 7.532, 12.927], [9.324, 8.723, 10.501], [0.669, 10.321, 9.441], [3.296, 7.754, 7.696], [2.926, 1.389, 6.571], [8.011, 1.134, 6.832], [8.952, 1.168, 15.28], [6.127, 3.543, 11.124], [10.473, 7.84, 5.535], [5.292, 7.533, 5.799], [9.605, 1.288, 6.804], [10.063, 10.273, 6.422], [5.567, 0.185, 9.399], [0.107, 3.94, 6.084], [7.954, 8.522, 5.945], [10.096, 2.412, 5.695], [6.026, 6.403, 12.025], [2.308, 9.025, 16.854], [4.487, 2.043, 16.148], [1.811, 4.13, 22.091], [8.531, 0.629, 23.473], [5.405, 3.701, 16.631], [4.529, 7.634, 21.898], [3.284, 0.631, 23.482], [5.945, 2.38, 22.372], [6.85, 1.886, 17.57], [9.584, 0.826, 19.765], [8.583, 2.792, 17.044], [9.782, 4.133, 21.887], [0.564, 2.374, 20.28], [9.781, 0.632, 21.891], [4.58, 2.384, 23.849], [6.793, 7.414, 18.092], [4.53, 0.634, 21.895], [0.698, 5.881, 22.373], [8.328, 6.42, 15.465], [7.095, 3.305, 15.375], [9.737, 1.266, 17.791], [9.779, 7.632, 21.888], [1.81, 7.633, 22.093], [7.922, 9.221, 15.541], [9.828, 2.383, 23.847], [7.388, 9.382, 23.897], [7.388, 5.877, 23.902], [8.458, 8.077, 14.138], [5.945, 9.381, 22.375], [8.609, 3.009, 19.385], [3.849, 7.126, 18.354], [2.138, 2.381, 23.908], [10.056, 7.518, 19.788], [5.951, 0.512, 18.98], [3.856, 0.993, 18.804], [2.139, 9.382, 23.907], [5.646, 9.34, 20.168], [3.283, 7.631, 23.484], [7.06, 0.631, 22.081], [4.53, 4.138, 21.897], [1.81, 0.631, 22.094], [8.8, 5.885, 19.486], [0.697, 2.38, 22.376], [6.014, 5.779, 20.291], [6.77, 4.025, 19.562], [5.381, 10.14, 17.218], [9.829, 9.377, 23.847], [8.534, 7.627, 23.474], [10.383, 4.223, 19.516], [7.387, 2.378, 23.896], [3.231, 7.183, 16.491], [8.305, 6.379, 17.481], [0.696, 9.38, 22.376], [3.369, 0.371, 16.898], [7.06, 4.131, 22.082], [2.956, 0.257, 14.759], [5.95, 2.307, 20.26], [4.393, 7.986, 15.224], [7.057, 7.629, 22.089], [3.283, 4.131, 23.484], [9.829, 5.878, 23.844], [8.533, 4.128, 23.472], [4.023, 5.062, 16.003], [1.68, 1.405, 16.846], [4.58, 5.882, 23.859], [4.946, 3.897, 18.555], [2.137, 5.882, 23.904], [5.389, 7.502, 19.45], [0.127, 9.495, 20.045], [0.746, 6.017, 20.243], [4.582, 9.383, 23.853], [5.943, 5.878, 22.38], [6.319, 4.77, 12.168], [6.501, 0.532, 15.385], [0.043, 9.894, 16.555], [1.618, 3.728, 16.43], [8.523, 0.692, 10.853], [10.019, 3.404, 15.053], [7.238, 4.551, 17.601], [9.893, 4.377, 17.506], [3.537, 4.69, 14.16], [3.277, 2.868, 19.911], [3.724, 8.75, 13.295], [7.873, 0.057, 19.442], [0.666, 6.907, 11.586], [5.327, 0.092, 13.222], [7.151, 6.845, 13.085], [8.234, 4.739, 13.907], [9.812, 7.772, 17.819], [1.583, 6.382, 15.348]]}, "structure_after_r2SCAN": {"cell_angstrom": [10.5, 10.5, 29.0], "elements": "Si Si O O Si O Si O Si Si O O O O O O Si O O Si O O Si O O O O O Si O O O O Si O O Si Si O O Si O Si Si O O Si Si O O O O O O Si O O O O O O O Si O O Si O Si Si O O Si O O O Hf Hf O Hf Hf O Hf Hf O O O O O O Hf O O O O O O O O O Hf Hf O O O Hf Hf O O O Hf O O O O Hf O Hf O O Hf Hf O Hf Hf Hf Hf O O O O O Hf O Hf O O O O O Hf O O O Hf O La La La O O O O Li La La O Li O O La O O", "tags": "101011110001111000100001101100000001100111100011101010011100011000010001112212221112122122111221222121121112122221211122121121211122221121211122111111111111111111", "positions_angstrom": [[2.161, 1.748, 13.875], [3.743, 7.962, 6.132], [9.911, 8.665, 14.822], [6.683, 7.696, 8.027], [8.856, 2.226, 11.219], [1.197, 7.822, 9.478], [7.995, 9.703, 10.987], [2.723, 5.621, 9.229], [7.82, 4.75, 7.185], [2.595, 2.684, 7.461], [5.491, 1.182, 6.298], [2.272, 3.302, 14.243], [2.925, 1.483, 12.396], [1.231, 4.342, 18.711], [6.684, 9.689, 9.966], [7.615, 5.301, 8.703], [2.109, 6.927, 8.441], [10.08, 1.79, 8.298], [6.284, 6.781, 10.456], [6.416, 6.373, 8.911], [4.412, 10.348, 8.26], [3.906, 3.559, 7.78], [4.159, 0.345, 6.724], [7.808, 9.314, 12.497], [4.256, 6.81, 12.206], [9.396, 4.462, 7.022], [5.504, 2.432, 12.129], [4.547, 0.533, 10.65], [6.806, 7.455, 6.415], [1.114, 6.364, 7.309], [6.284, 1.548, 8.795], [2.072, 2.208, 8.898], [2.573, 7.153, 5.28], [4.028, 4.717, 8.901], [5.128, 5.672, 8.248], [7.609, 3.189, 10.689], [10.437, 8.875, 9.314], [6.64, 1.864, 7.229], [7.368, 5.939, 6.16], [0.532, 1.408, 13.755], [9.635, 2.097, 14.228], [-0.071, 2.33, 10.673], [0.315, 7.42, 14.236], [9.496, 8.738, 6.487], [3.752, 9.564, 5.832], [1.523, 3.654, 6.788], [4.505, 1.155, 12.151], [0.656, 1.521, 9.437], [4.854, 3.996, 10.131], [0.493, 5.216, 5.092], [9.641, 6.596, 13.416], [6.892, 3.44, 6.952], [8.86, 2.557, 12.808], [9.544, 8.254, 8.048], [1.056, 6.641, 5.717], [1.278, 7.967, 13.054], [9.321, 8.754, 10.502], [0.653, 10.356, 9.461], [3.296, 7.754, 7.696], [2.926, 1.389, 6.571], [8.011, 1.134, 6.832], [8.692, 1.18, 15.137], [6.061, 3.572, 11.149], [10.473, 7.84, 5.535], [5.292, 7.533, 5.799], [9.605, 1.288, 6.804], [10.063, 10.273, 6.422], [5.526, 0.224, 9.419], [0.107, 3.94, 6.084], [7.954, 8.522, 5.945], [10.096, 2.412, 5.695], [5.779, 6.454, 11.993], [1.868, 9.312, 16.825], [3.967, 2.4, 16.284], [1.207, 4.476, 22.172], [7.927, 0.975, 23.554], [4.931, 4.015, 16.731], [3.925, 7.981, 21.979], [2.68, 0.978, 23.564], [5.341, 2.727, 22.454], [6.298, 2.212, 17.679], [9.032, 1.138, 19.86], [8.054, 3.114, 17.234], [9.178, 4.48, 21.968], [-0.011, 2.711, 20.353], [9.176, 0.978, 21.972], [3.976, 2.731, 23.93], [6.226, 7.739, 18.175], [3.926, 0.981, 21.976], [0.094, 6.228, 22.454], [7.848, 6.602, 15.553], [6.725, 3.54, 15.496], [9.187, 1.555, 17.866], [9.175, 7.979, 21.969], [1.206, 7.979, 22.174], [7.233, 9.412, 15.553], [9.224, 2.73, 23.928], [6.784, 9.728, 23.978], [6.783, 6.223, 23.983], [7.96, 8.254, 14.261], [5.341, 9.728, 22.456], [8.063, 3.355, 19.437], [3.304, 7.434, 18.421], [1.533, 2.728, 23.989], [9.478, 7.839, 19.878], [5.391, 0.855, 19.07], [3.297, 1.318, 18.846], [1.534, 9.728, 23.988], [5.071, 9.684, 20.246], [2.678, 7.978, 23.566], [6.456, 0.977, 22.162], [3.926, 4.485, 21.978], [1.206, 0.978, 22.176], [8.238, 6.199, 19.551], [0.093, 2.727, 22.457], [5.438, 6.132, 20.375], [6.205, 4.384, 19.671], [4.876, 10.451, 17.292], [9.225, 9.724, 23.928], [7.93, 7.974, 23.555], [9.864, 4.553, 19.551], [6.782, 2.725, 23.977], [2.755, 7.441, 16.539], [7.739, 6.712, 17.564], [0.092, 9.727, 22.457], [2.901, 0.655, 16.921], [6.456, 4.478, 22.164], [2.819, 0.549, 14.761], [5.384, 2.649, 20.344], [3.954, 8.114, 15.221], [6.452, 7.975, 22.17], [2.678, 4.477, 23.565], [9.225, 6.225, 23.925], [7.929, 4.475, 23.553], [3.522, 5.339, 16.08], [1.161, 1.618, 16.769], [3.976, 6.228, 23.94], [4.415, 4.239, 18.632], [1.533, 6.228, 23.985], [4.821, 7.845, 19.531], [-0.437, 9.824, 20.121], [0.184, 6.351, 20.307], [3.978, 9.73, 23.934], [5.339, 6.225, 22.461], [6.209, 4.841, 12.148], [6.044, 0.822, 15.47], [-0.425, 10.188, 16.676], [1.203, 3.957, 16.436], [8.495, 0.726, 10.824], [9.726, 3.52, 15.018], [6.707, 4.876, 17.711], [9.375, 4.68, 17.539], [3.138, 4.939, 14.196], [2.734, 3.179, 20.006], [3.453, 8.808, 13.256], [7.316, 0.396, 19.534], [-0.142, 7.485, 11.837], [5.092, 0.132, 13.222], [6.732, 6.988, 13.16], [7.967, 4.891, 14.028], [9.244, 8.088, 17.91], [1.121, 6.65, 15.428]]}, "run_times": ["melt and quench of 2 cells with the learned potential PET-MAD, 64 runs (162 atoms): 2,010 to 5,324 s each on 4 vCPUs (AMD EPYC, Intel Xeon).", "r²SCAN relaxation, 127 runs (162 atoms): 122 to 1,111 s each on 16 vCPUs (AMD EPYC, Intel Xeon).", "HSE06 single point, 4 runs (162 atoms): 418 to 564 s each on 16 vCPUs (AMD EPYC)."]}